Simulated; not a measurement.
{"formula": "Y2Co3Ni", "space_group": "R-3m", "property": "electric field gradients and quadrupole couplings", "method": {"name": "r²SCAN", "program": "our DFT code", "known_error": "In our tests on 74 crystals, none a known magnet or with a U, 83 quadrupole couplings lay typically 10% from the measured ones, but small ones can be far off, and in four salts with nearly degenerate d orbitals Fe's Mössbauer splittings were mostly 1.6 to 3 times too large."}, "notes": ["The gradients are for atoms at rest. Vzz is the tensor's principal value of largest size. A coupling is the size of eQVzz/h, for the isotope's tabulated quadrupole moment Q (Stone, IAEA, INDC(NDS)-0833, 2021).", "The gradient at Ni is less sure than the known error says. In our repeats of gradients over 0.3 × 10²¹ V/m² that passed our other checks, our DFT code's and VASP's sizes differed by over a quarter at 17 of 48 sites of Ni and 12 of 44 of Ir, against 4% of all others.", "The gradients are those of the magnetic state, whose order, uneven filling of the orbitals or slight distortion can give a site a gradient or an asymmetry that the structure's symmetry forbids. Where it makes a site's atoms differ, the largest is given. An NQR line leaves out the hyperfine field of that order, which would split it.", "The remaining notes are on the crystal's structure and ground state.", "r²SCAN puts the magnetic metals Cr, Fe and Co too low in energy beside many of their compounds, so one that has been made can seem unstable, most of all where that element is among its competing phases.", "r²SCAN can give a metal moments that are too large, or that the real one lacks, and can choose the wrong order."], "caution": "Some of these results are doubtful; see the notes after them.", "structure": {"cell": {"a": 4.932, "c": 13.248}, "sites": [["Y", "6c", 0, 0, 0.3806], ["Co", "9d", 0.5, 0, 0.5], ["Ni", "3a", 0, 0, 0]], "relaxed_in": "r²SCAN", "starting_structure": "a calculated one from the Alexandria database"}, "values": {"sites": {"Y": {"Vzz_1e21_V_per_m2": -3.2, "asymmetry": 0.0}, "Co": {"Vzz_1e21_V_per_m2": -2.12, "asymmetry": 0.05, "Vzz_axis": "towards a neighbouring Ni", "isotope": "59Co", "quadrupole_coupling_size_MHz": 21.6, "highest_NQR_line_MHz": 4.62}, "Ni": {"Vzz_1e21_V_per_m2": -4.95, "asymmetry": 0.0, "isotope": "61Ni", "quadrupole_coupling_size_MHz": 19.4, "highest_NQR_line_MHz": 9.7}}}, "ground_state": {"method": "r²SCAN", "program": "our DFT code", "energy_above_hull_meV_per_atom": 33, "magnetic_order": "ferromagnetic"}, "notes_on_the_results": {"notes": ["Among the atoms of Co, Vzz lies along 3 different directions.", "By Löwdin's projections, Co's d orbitals hold 7.80 electrons, and dxy + dx²−y² − (dxz + dyz)/2 − dz² is +0.01, with z along the axis of Vzz. These counts move charge from anions to cations, so they compare only between sites with like neighbours, and to about 0.03 electron. A positive imbalance makes Vzz more positive, but uneven p orbitals, which aren't counted, often outweigh it.", "At Y and Ni, a coarser mesh of k-points may change the gradient by up to a quarter, or by 0.04 × 10²¹ V/m² where it is small."]}, "run_times": {"this_property": ["Our DFT code, r²SCAN single point with electric field gradients, 2 runs (6 atoms, spin-polarised): 42 s (13×13×13 k-mesh) and 68 s (17×17×17 k-mesh) on 16 vCPUs (AMD EPYC).", "Our DFT code, r²SCAN single point (6 atoms, 1,024 k-points, spin-polarised): 68 s on 4 vCPUs (AMD EPYC).", "Together these used 34 vCPU-minutes."]}}